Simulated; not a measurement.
{"formula": "Gd3InO6", "space_group": "Cmc2_1", "property": "spontaneous polarisation and its reversal", "method": {"name": "r²SCAN, by the Berry phase along a path from a relaxed non-polar structure, at 0 K", "program": "The DFT code, with our own scripts for that structure, the path, the branch and the barrier", "known_error": "In our tests on 22 ferroelectric phases, the polarisation at 0 K was typically 28% from the one measured at finite temperature and usually too high, by half or more in all five with barriers under 5 meV per atom. At worst it was 6.6 times the measured one in SrBi₂Ta₂O₉ and 3.5 times in Sn₂P₂S₆, or 1.9 and 2.3 times other published values, which we took up only after seeing those misses. No measurement tests the barrier or the field."}, "notes": ["The polarisation is the change from the reference, a non-polar structure halfway to the reversed crystal, on the one branch that the Berry phase follows over 10 points of a path from there to the crystal, which are interpolated and not relaxed. It is the charge that this route carries, and one that moves other atoms, or turns whole molecules, can give another size or the opposite sign.", "The reference was relaxed with its symmetry held, and is given with its own axes, origin and order of sites.", "The reference is the top of the path. Another route could be easier.", "The ideal field comes from the path's steepest slope of the energy against the polarisation, with the whole crystal turning over at once. Real crystals switch at far lower fields, by moving the walls between domains, if they don't break down first.", "Of six far references that were found, DFT was given only the two that a learned potential, PET-OMat, chose after relaxing each itself. No value here is the potential's.", "Beside a near reference, a far one is taken for the top of the polar well only where a firm path with a low barrier leads to it.", "The remaining notes are on the crystal's structure and ground state.", "The gap in r²SCAN is typically 20 to 30% too narrow, by our tests.", "r²SCAN can choose the wrong magnetic order, or give one to a crystal that really has none."], "caution": "Some of these results are doubtful; see the notes after them.", "values": {"spontaneous_polarisation_μC_per_cm2": 27.1, "switching_barrier_upper_bound_meV_per_atom": 92.1, "polar_well_depth_upper_bound_meV_per_atom": 92.1, "ideal_switching_field_upper_bound_MV_per_cm": 107, "its_components_along_the_axes_μC_per_cm2": {"c": 27.1}, "quanta_between_branches_μC_per_cm2": {"c": 31.3}, "shifts_along_the_polarisation_Å": {"Gd1": -0.07, "Gd2": 0.22, "In": 0.32, "O1": -0.31, "O2": 0.01, "O3": 0.08, "O4": 0.07}, "reference_band_gap_eV": 1.34, "reference_energy_above_the_crystal_meV_per_atom": 92.1, "reference_structure": {"space_group": "P2_1/m", "cell": {"a": 6.936, "b": 5.703, "c": 7.315, "beta": 103.7}, "sites": [["Gd", "2e", 0.0957, 0.25, 0.3884], ["Gd", "2e", 0.2248, 0.25, 0.8962], ["Gd", "2e", 0.5993, 0.25, 0.3937], ["In", "2e", 0.7209, 0.25, 0.8895], ["O", "2a", 0, 0, 0], ["O", "2b", 0.5, 0, 0], ["O", "4f", 0.1655, 0.0065, 0.6522], ["O", "4f", 0.336, 0.509, 0.3353]]}}, "structure": {"cell": {"a": 9.037, "b": 11.318, "c": 5.633}, "sites": [["Gd", "4a", 0, 0.1014, 0], ["Gd", "8b", 0.1957, 0.3939, 0.0521], ["In", "4a", 0, 0.3166, 0.5689], ["O", "4a", 0, 0.2807, 0.2169], ["O", "4a", 0, 0.4734, 0.7641], ["O", "8b", 0.1604, 0.0176, 0.2757], ["O", "8b", 0.1635, 0.2347, 0.7705]], "relaxed_in": "r²SCAN", "starting_structure": "a calculated one from the Alexandria database"}, "ground_state": {"method": "r²SCAN", "program": "dft", "energy_above_hull_meV_per_atom": 45, "magnetic_order": "antiferromagnetic", "kind_of_order_is_decided_in_this_method": false}, "notes_on_the_results": {"notes": ["The shifts of the crystal's sites run from the reference to the crystal, and are measured from the mean of the O atoms. The largest shift in any direction is 0.90 Å, of O.", "The path has a gap at every point that was calculated.", "Another reference, in space group C2/c, lies 114 meV per atom above the crystal. Its unrelaxed path's barrier is 114 meV per atom. It gives the same polarisation.", "Another reference, in space group C2/c, lies 117 meV per atom above the crystal. Its unrelaxed path's barrier is 252 meV per atom. By that route the polarisation would be 19.9 μC/cm² along −c, since other atoms end in other places, and so more or less charge is carried across the crystal.", "The search went on to far references, which take a large shear, or a shift of over 1.2 Å for some atom or 0.56 Å as a root mean square. Their paths' values are printed only for comparison, since a real crystal may well not switch by so long a route.", "A far one, in space group P-1, lies 61.7 meV per atom above the crystal. Its unrelaxed path's barrier is 329 meV per atom, and it carries 27.1 μC/cm².", "A far one, in space group P2_1/c, lies 18.0 meV per atom above the crystal. Its unrelaxed path's barrier is 386 meV per atom, and it carries 66.9 μC/cm².", "The remaining notes are on the crystal's structure and ground state.", "Another structure of this formula, one from the Materials Project in space group R-3, lies 37 meV per atom below the crystal.", "The magnetic order is undecided, since the lowest states are too close to rank with confidence.", "The gap depends on the order: in r²SCAN and on the same k-points, another state, with a net moment of 7.0 μB per formula unit, has a gap that is 0.07 eV wider."]}, "run_times": {"this_property": ["r²SCAN relaxation, 8 runs (20 atoms, 36 k-points, spin-polarised): from 12 s (2 steps) to 68 s (12 steps) on 16 vCPUs (AMD EPYC), summing to 4.8 min.", "r²SCAN single point, 5 runs (20 atoms, spin-polarised): from 32 s (128 k-points) to 54 s (140 k-points) on 16 vCPUs (AMD EPYC), summing to 3.3 min.", "r²SCAN single point with band energies, 10 runs (20 atoms, spin-polarised): from 36 s (128 k-points, bands at 5 k-points) to 92 s (140 k-points, bands at 139 k-points) on 16 vCPUs (AMD EPYC), summing to 10 min.", "r²SCAN single point with Berry-phase polarisation, 54 runs (20 atoms, 80 k-points, spin-polarised): 1.8 to 3.6 min each on 16 vCPUs (AMD EPYC), summing to 2.4 h.", "The learned potential PET-OMat, screening of polarisation-switching paths (20 atoms, 6 paths): 33 s on 4 vCPUs (AMD EPYC).", "Together these used 43 vCPU-hours."]}}